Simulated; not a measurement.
{"formula": "YAlB4", "space_group": "Pbam", "property": "orbital make-up of the electronic states", "method": {"name": "r²SCAN, with Löwdin's projections of the states", "program": "our DFT code", "known_error": "In our tests on 61 crystals, our DFT code and VASP agreed within 0.05 eV on a centre and 1 point on a share nine times in ten, but another choice of orbitals often changes a share by 10 to 60% of itself, and typically moves a centre by 0.1 eV, or by 0.3 for an early metal's d and 0.7 for a metal's p."}, "notes": ["Our DFT code projects the states on free atoms' orbitals, made orthogonal by Löwdin's method, and our own script averages over energy, so counts and shares are approximate.", "A shell's centre is the mean energy of the middle 80% of its filled states, over all its element's atoms, and its marks are the means around their 10% and 90% points. Its count includes its share of the bonds, so a formally empty shell has one too.", "Energies are from the Fermi level, and states are counted down to −17 eV. A shell may have gaps between its marks, so its centre is a mean and needn't be a level. Weight in a distant band can pull a mark far out, and the centre too.", "Densities of states are of both spins, and are converged to about 5%, except beside narrow peaks and in dips. Those at the Fermi level are averaged over about 0.1 eV, so beside a steep edge they take in its tail.", "The rest of the states lies in shells that aren't named, such as most elements' outer s, or in no orbital, as between the atoms. Most metals' empty p shells aren't projected on, so their neighbours' counts and shares take in part of that weight.", "The d shell of Y is wide enough to take in part of the neighbours' states, so its weight in the filled states and at the Fermi level can be too high."], "values": {"filled_shells": {"Y 4d": {"electrons_per_atom": 2.1, "centre_eV": -4.29, "lower_mark_eV": -9.8, "upper_mark_eV": -0.8}, "Al 3p": {"electrons_per_atom": 1.5, "centre_eV": -6.75, "lower_mark_eV": -12.8, "upper_mark_eV": -2.5}, "B 2p": {"electrons_per_atom": 2.6, "centre_eV": -4.82, "lower_mark_eV": -9.8, "upper_mark_eV": -1.9}}, "states_at_the_fermi_level_per_eV_per_atom": 0.12, "mean_states_per_eV_per_atom_in_ranges_from_the_fermi_level": {"−1.5 to 0 eV": 0.13, "−0.3 to 0 eV": 0.11, "0 to 0.3 eV": 0.13, "0 to 1.5 eV": 0.17}, "shares_at_the_fermi_level_percent": {"B 2p": 44, "Y 4d": 38, "Al 3p": 7, "the rest": 12}, "states_at_the_fermi_level_per_eV_per_atom_of_its_element": {"Y 4d": 0.27, "Al 3p": 0.047, "B 2p": 0.079}}, "structure": {"cell": {"a": 5.952, "b": 11.533, "c": 3.565}, "sites": [["Y", "4g", 0.1285, 0.1502, 0], ["Al", "4g", 0.1372, 0.4103, 0], ["B", "4h", 0.0266, 0.6922, 0.5], ["B", "4h", 0.1131, 0.5467, 0.5], ["B", "4h", 0.134, 0.9692, 0.5], ["B", "4h", 0.211, 0.8129, 0.5]], "relaxed_in": "r²SCAN", "starting_structure": "a calculated one from the Alexandria database"}, "ground_state": {"method": "r²SCAN", "program": "our DFT code", "energy_above_hull_meV_per_atom": 13, "magnetic_order": "none"}, "notes_on_the_results": {"notes": ["Within 1.5 eV of the Fermi level the density of states, per eV and atom and averaged over about 0.1 eV, is highest (0.24) at the upper end of that range. Within 1.5 eV of the Fermi level it is lowest (0.10) at −0.05 eV."]}, "run_times": {"this_property": ["Our DFT code, r²SCAN single point with density of states (24 atoms, 180 k-points, 1,188-point k-mesh for the density of states): 45 s on 16 vCPUs (Intel Xeon)."]}}